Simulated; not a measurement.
{"formula": "Ag3Sc3ZrS8", "space_group": "R-3m", "property": "refractive index and optical absorption", "method": {"name": "r²SCAN by independent particles, moved to HSE06's gap, without excitons, local fields, phonons or spin–orbit coupling", "program": "dft", "known_error": "In our tests on 54 crystals with direct gaps over 1.2 eV, it missed the refractive index measured below the gap by 3% on average, while Abbe numbers were about a quarter too high, and absorption near the edge was often only half the measured."}, "notes": ["The onsets share the error of HSE06's gap. In our tests on nine compounds of Cu with an early transition metal, HSE06 was usually too wide, by 0.3 eV on average, and in two such oxides of Ag it was within 0.25.", "Coordinates of k are in the reciprocal axes of the conventional cell.", "The remaining notes are on the crystal's structure and ground state.", "r²SCAN puts Cu's and Ag's filled d levels too high, so such a compound's gap is typically 0.6 to 1.1 eV too narrow, and can close."], "values": {"refractive_index_at_long_wavelengths": 2.7, "electronic_permittivity": 7.28, "refractive_index_at_589_nm": 2.98, "refractive_index_at_589_nm_by_polarisation": {"across c": 3.04, "along c": 2.84}, "birefringence_at_long_wavelengths": 0.121, "birefringence_at_589_nm": 0.199, "abbe_number": null, "onset_of_direct_absorption_at_1_per_μm_eV": 2.51, "onset_above_band_gap_eV": 0.35, "onset_of_direct_absorption_at_10_per_μm_eV": 2.89, "direct_absorption_at_589_nm_per_μm": 0, "efficiency_of_an_ideal_solar_cell_0.5_μm_thick_by_direct_absorption_percent": 11.0}, "structure": {"cell": {"a": 7.498, "c": 19.042}, "sites": [["Ag", "9d", 0.5, 0, 0.5], ["Sc", "9e", 0.5, 0, 0], ["Zr", "3a", 0, 0, 0], ["S", "6c", 0, 0, 0.2582], ["S", "18h", 0.1661, 0.8339, 0.0746]], "relaxed_in": "r²SCAN", "starting_structure": "a calculated one from the Alexandria database"}, "ground_state": {"method": "r²SCAN", "program": "dft", "energy_above_hull_meV_per_atom": 42, "magnetic_order": "none"}, "notes_on_the_results": {"notes": ["Every transition is moved up by 0.69 eV, which makes the least direct gap 2.27 eV, as in HSE06. The band gap in HSE06 is 2.16 eV, and without phonons nothing is absorbed between the two.", "The transition across r²SCAN's least direct gap, at the zone-boundary point k = (0, 0, 1.5), is weak: its Kane energy 2|p|²/m is 0.01 eV, as a mean over polarisations (0.02 across c and 0.00 along c). That is summed over the 2 transitions within about 0.03 eV of the lowest. The first transition at that point whose mean Kane energy is 1 eV or more lies 0.58 eV higher.", "Some polarisation reaches 1 per μm at 2.45 eV, and at 2.68 eV all of them do, a spread of 0.23 eV. By axis, it is first reached at 2.45 eV across c and 2.68 eV along c.", "Up to 9 eV, the mean ε₂, smoothed, has peaks of 6.9 at 3.2 eV and 10 at 5.4 eV.", "The mean index rises by 0.3421 from 656 to 486 nm, for an Abbe number of 5.8, which doesn't count, since the crystal absorbs at or near those wavelengths.", "Sunlight (AM1.5G) offers 11.4 mA/cm² above the band gap of 2.16 eV, of which a film 500 nm thick on a mirror, with no reflection at its front, absorbs 6.5 by direct transitions. With only the radiative loss of a perfect absorber with that gap, a film's efficiency would be 11.0%."]}, "run_times": {"this_property": ["HSE06 single point (15 atoms, 4×4×4 k-mesh): 20 s on 16 vCPUs (AMD EPYC).", "r²SCAN single point with independent-particle optics, 2 runs (15 atoms, 4×4×4 k-mesh): 20 s (1 k-point for the optics, 45 empty bands) and 13 min (80 empty bands) on 4 vCPUs (AMD EPYC).", "Together these used 57 vCPU-minutes."]}}